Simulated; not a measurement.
{"formula": "C2H6O2N4", "space_group": "P2_1/c", "property": "electric field gradients and quadrupole couplings", "method": {"name": "r²SCAN+rVV10", "program": "dft", "known_error": "In our tests on 74 crystals, 83 quadrupole couplings of various elements lay typically 10% from the measured ones, and within 25% four times in five, though small ones can be far off."}, "notes": ["The gradients are for atoms at rest. Vzz is the tensor's principal value of largest size. A coupling is the size of eQVzz/h, for the isotope's tabulated quadrupole moment Q (Stone, IAEA, INDC(NDS)-0833, 2021). A site's number counts its element's sites in the structure's order.", "Our tests had no ²H, and no ¹⁴N in a molecule. Where water or a CH₃, NH₃ or NH₄ group turns, a measured coupling is an average, and can be far smaller.", "The remaining notes are on the crystal's structure and ground state.", "In a crystal of molecules, the gap in r²SCAN+rVV10 was typically 35 to 45% narrower than by G₀W₀ in our tests."], "caution": "Some of these results are doubtful; see the notes after them.", "values": {"sites": {"C": {"Vzz_1e21_V_per_m2": 2.71, "asymmetry": 0.38}, "H1": {"Vzz_1e21_V_per_m2": 3.11, "asymmetry": 0.17, "isotope": "2H", "quadrupole_coupling_size_MHz": 0.215, "highest_NQR_line_MHz": 0.17}, "H2": {"Vzz_1e21_V_per_m2": 3.07, "asymmetry": 0.18, "isotope": "2H", "quadrupole_coupling_size_MHz": 0.212, "highest_NQR_line_MHz": 0.169}, "H3": {"Vzz_1e21_V_per_m2": 3.32, "asymmetry": 0.15, "isotope": "2H", "quadrupole_coupling_size_MHz": 0.23, "highest_NQR_line_MHz": 0.181}, "O": {"Vzz_1e21_V_per_m2": -13.1, "asymmetry": 0.63, "isotope": "17O", "quadrupole_coupling_size_MHz": 8.13, "highest_NQR_line_MHz": 2.29}, "N1": {"Vzz_1e21_V_per_m2": -7.87, "asymmetry": 0.88, "Vzz_axis": "at 88° to the line to its nearest atom, an H", "isotope": "14N", "quadrupole_coupling_size_MHz": 3.89, "highest_NQR_line_MHz": 3.78}, "N2": {"Vzz_1e21_V_per_m2": -11.0, "asymmetry": 0.9, "Vzz_axis": "at 60° to the line to its nearest atom, an H", "isotope": "14N", "quadrupole_coupling_size_MHz": 5.42, "highest_NQR_line_MHz": 5.29}}}, "structure": {"cell": {"a": 3.509, "b": 14.182, "c": 5.042, "beta": 119.46}, "sites": [["C", "4e", 0.0946, 0.0485, 0.0063], ["H", "4e", 0.1569, 0.0648, 0.4301], ["H", "4e", 0.3125, 0.2128, 0.1107], ["H", "4e", 0.3169, 0.6857, 0.0357], ["O", "4e", 0.1328, 0.082, 0.7927], ["N", "4e", 0.2106, 0.0932, 0.2657], ["N", "4e", 0.3549, 0.1868, 0.313]], "relaxed_in": "r²SCAN+rVV10", "starting_structure": "a measured one from the Crystallography Open Database"}, "ground_state": {"method": "r²SCAN+rVV10", "program": "dft", "energy_above_hull_meV_per_atom": 222, "magnetic_order": "none"}, "notes_on_the_results": {"notes": ["By Löwdin's projections, N1's p orbital along the axis of Vzz holds 1.55 electrons, and the two across it 1.19 each on average; N2's p orbital along the axis of Vzz holds 1.74 electrons, and the two across it 1.18 each on average. These counts move charge from anions to cations, so they compare only between sites with like neighbours, and to about 0.03 electron. In our tests such counts followed large changes of a gradient, but not always those of about 10%.", "Where the asymmetry is near 1, Vzz's sign and axis say little.", "The remaining notes are on the crystal's structure and ground state.", "Its volume ends 7% smaller than in the measured structure from which it began. The calculation leaves out thermal and zero-point expansion."]}, "run_times": {"this_property": ["r²SCAN+rVV10 single point with electric field gradients (28 atoms, 192 k-points): 8 s on 16 vCPUs (AMD EPYC).", "r²SCAN+rVV10 single point (28 atoms, 192 k-points): 15 s on 16 vCPUs (AMD EPYC).", "Together these used 6.1 vCPU-minutes."]}}